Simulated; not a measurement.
{"formula": "Ba2SiO4", "space_group": "Pnma", "property": "an error bar on a formation energy", "method": {"name": "BEEF-vdW's ensemble, starting from the crystal as relaxed in r²SCAN", "program": "VASP 6.6.1", "settings": {"compare": "elements"}, "run_in": "BEEF-vdW", "as_run": ["Energies in BEEF-vdW, by VASP. Each spread is one standard deviation over its ensemble of functionals, with the structures and densities held.", "The crystal was relaxed again in BEEF-vdW, and its volume grew by 3.8%."], "by_quantity": ["formation energy: BEEF-vdW, with its ensemble's spread"], "in_general": "The crystal, its elements and competing phases are relaxed in BEEF-vdW, which has an ensemble of variants (Wellendorff et al., 2012). All variants are GGAs with the same dispersion, so their spread misses shared errors. Of our 124 nonmagnetic compounds, 65% had a measured enthalpy within one spread. BEEF-vdW's formation enthalpies averaged 0.18 eV per atom too shallow for insulators, 0.12 for carbides, nitrides and borides, and about right for intermetallics. VASP gives the energies, their parts, forces and stresses, and ASE makes the ensemble's members from the parts. Our own scripts step the structures to their minima, take differences between phases, and work out the members' spread and shares."}, "notes": ["Energies in BEEF-vdW, by VASP. Each spread is one standard deviation over its ensemble of functionals, with the structures and densities held.", "It wasn't set against any competing phase."], "structure": {"cell": {"a": 7.521, "b": 5.802, "c": 10.257}, "sites": [["Ba", "4c", 0.0086, 0.25, 0.1943], ["Ba", "4c", 0.3389, 0.25, 0.9155], ["Si", "4c", 0.272, 0.25, 0.5794], ["O", "4c", 0.194, 0.25, 0.4291], ["O", "4c", 0.4886, 0.25, 0.584], ["O", "8d", 0.1929, 0.0189, 0.6499]], "relaxed_in": "r²SCAN", "starting_structure": "a calculated one from the Materials Project"}, "values": {"formation_energy_in_BEEF-vdW_in_eV_per_atom": -3.055, "spread_of_the_formation_energy_over_BEEF-vdW's_ensemble_in_eV_per_atom": 0.258}, "notes_on_the_results": {"notes": ["The crystal was relaxed again in BEEF-vdW, and its volume grew by 3.8%.", "Formation energy: −3.055 eV per atom, with a spread of 0.258, from bcc Ba (space group Im-3m), Si (space group Fd-3m) and O₂ molecules."], "on_the_method": {"uncertainty_of_the_calculation": {"formation energy": "0.26 eV per atom"}}}, "run_times": {"this_calculation": ["VASP, BEEF-vdW single point, 2 runs (28 atoms): 1.9 min (12 k-points, light settings) and 6.9 min (48 k-points) on 32 vCPUs (AMD EPYC).", "The learned potential PET-OMat, finite-difference Hessian to precondition DFT's relaxation (28 atoms): 14 s on 4 vCPUs (Intel Xeon).", "VASP, BEEF-vdW relaxation (28 atoms, 12 k-points, 4 steps): 6.3 min on 32 vCPUs (AMD EPYC).", "VASP, BEEF-vdW single point with its error ensemble (28 atoms, 48 k-points): 1.7 min on 32 vCPUs (Intel Xeon).", "VASP, BEEF-vdW single point with its error ensemble, 3 runs: from 15 s (1 atom, 12×12×12 k-mesh) to 4.4 min (2 atoms, 1 k-point, spin-polarised) on 16 vCPUs (AMD EPYC), summing to 5.1 min.", "Together these used 10 vCPU-hours."]}}